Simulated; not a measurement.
{"formula": "As2Se3", "space_group": "P2_1/c", "property": "point defect", "of": {"defect": "O on Se's site", "site": ["Se", "4e", 0.1291, 0.6195, 0.5972]}, "method": {"name": "HSE06 supercell at one k-point, with the atoms relaxed from where r²SCAN+rVV10 left them after a search in PBEsol, and corrected for its size, with r²SCAN+rVV10's changes of energy in a larger supercell of 120 atoms", "program": "VASP 6.6.1, with our DFT code for the band gap and the permittivities, and pydefect 0.10.1 for the correction", "known_error": "This sort of defect wasn't checked systematically, but donors' levels deeper than 0.1 eV were 0.3 eV from measured ones on average, and anion vacancies' 0.5 eV; those tests had no larger supercell and no relaxation in the hybrid."}, "notes": ["An electron that might trap itself beside it wasn't sought. Only the nearest neighbours are listed, so longer bonds may be left out. An element's sites are numbered in the order in which the structure lists them.", "The remaining notes are on the crystal's structure and ground state.", "The gap in r²SCAN+rVV10 is typically 20 to 30% too narrow, by our tests."], "caution": "Some of these results are doubtful; see the notes after them.", "values": {"host_band_gap_eV": 2.07, "stable_charges": [0], "transition_levels": []}, "structure": {"cell": {"a": 4.327, "b": 10.001, "c": 12.799, "beta": 109.23}, "sites": [["As", "4e", 0.1074, 0.1756, 0.4892], ["As", "4e", 0.374, 0.1972, 0.7646], ["Se", "4e", 0.1291, 0.6195, 0.5972], ["Se", "4e", 0.3164, 0.0914, 0.3468], ["Se", "4e", 0.4409, 0.7022, 0.3782]], "relaxed_in": "r²SCAN+rVV10", "starting_structure": "a measured one from the Crystallography Open Database"}, "ground_state": {"method": "r²SCAN+rVV10", "program": "our DFT code", "energy_above_hull_meV_per_atom": 0, "magnetic_order": "none"}, "notes_on_the_results": {"notes": ["Charges from +2 to −2 were calculated, in a supercell of 60 atoms whose images lie 10.0 Å apart. There, at one mean-value k-point, away from Γ, VASP relaxed 75 defect structures with PBEsol, and then, with r²SCAN+rVV10, the best at each charge that the defect held. A relaxation stops, often at its first step in the second functional, once it is predicted to gain under 4 meV more in the first or 8 meV in the second, and that gain is counted. One that runs out of steps may have up to 50 meV left. The size correction (after Kumagai and Oba) uses a static permittivity of 7.4 to 14.9 by axis. Each of three sites of Se had its own search through the charges. The numbers here are for the site Se1, on which the defect costs least in r²SCAN+rVV10, to within 0.1 eV, in mid-gap.", "VASP then relaxed the perfect cell and four of the defect's structures in HSE06, on the same lattice but without dispersion forces. The perfect cell's atoms moved by up to 0.04 Å, which gained 0.14 eV, and the defect's structures were given the same moves beforehand. The valence-band top is the perfect cell's highest level, moved by r²SCAN's step from its k-point to the true top. The gap of 2.07 eV is HSE06's by our DFT code on r²SCAN's structure, plus the 0.07 eV by which relaxing widened it at the cell's k-point.", "With r²SCAN+rVV10, VASP also relaxed the states that are stable or nearly so in a larger supercell, of 120 atoms whose images lie 15.7 Å apart, and corrected them likewise. That changed their energies by +0.04 eV at 0 and +0.07 eV at −2. HSE06 wasn't run in that cell, and its energies at those charges are given the same changes.", "The defect is neutral at every Fermi level, with no level found in the gap. No positive state was found to be stable in the gap (though the crossing (+2/0) lies only 0.37 eV inside the valence band). No negative state was found to be stable in the gap (though the crossing (0/−2) lies only 0.01 eV inside the conduction band).", "Counting from the valence-band top, the study from r²SCAN+rVV10's energies, in HSE06's gap of 2.00 eV on r²SCAN's structure, has no level in the gap.", "At a charge of 0, it has 2 As at 1.81 Å, where Se had 2 As at 2.38 to 2.41 Å, and lies 0.7 Å off the site.", "At a charge of −2 it can rearrange, but the best such structure that was found misses being stable by 0.03 eV where it comes nearest: it has 2 As at 1.79 to 1.84 Å, where Se had 2 As at 2.38 to 2.41 Å, and lies 0.9 Å off the site.", "The defect's own relaxation in HSE06 gained 0.06 eV at +2, 0.03 eV at +1, 0.01 eV at 0 and 0.04 eV at −2.", "At a charge of −2 at least one starting structure didn't settle, or rearranged the whole cell, and is left out.", "The levels on the other sites are only for information, and are from r²SCAN+rVV10's energies in the first supercell, counted from HSE06's valence-band top. On Se2 it costs 0.28 eV more in mid-gap, and has (0/−2) at 1.69 eV. On Se3 it costs 0.62 eV more in mid-gap, and has (0/−2) at 1.75 eV."]}, "run_times": {"this_property": ["Our DFT code, r²SCAN single point (20 atoms, 20 k-points): 11 s on 4 vCPUs (AMD EPYC).", "Our DFT code, r²SCAN single point (20 atoms, 84 k-points): 28 s on 16 vCPUs (Intel Xeon).", "Our DFT code, r²SCAN single point with band energies, 4 runs (20 atoms): from 7 s (48 k-points, bands at 4 k-points) to 19 s (20 k-points, bands at 61 k-points) on 16 vCPUs, summing to 57 s.", "Our DFT code, HSE06 single point with band energies (20 atoms, 24 k-points, bands at 6 k-points): 3.5 min on 32 vCPUs (AMD EPYC).", "Our DFT code, r²SCAN DFPT Γ-point phonons, permittivity and Born charges with their ground state (20 atoms, 45 k-points, 140-point k-mesh for the density and further k-points of its own for the field's response): 4.2 min on 16 vCPUs (AMD EPYC).", "pydefect, finite-size charge corrections, 83 runs: 2 to 3 s each on 4 vCPUs, summing to 3.0 min.", "Its runs, timed or not, include those on the perfect crystal, and the semilocal search for the defect's structures."]}}